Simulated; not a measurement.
{"formula": "Sr2Al6O11", "space_group": "Pnnm", "property": "point defect", "of": {"defect": "interstitial H"}, "method": {"name": "r²SCAN supercell at one k-point, searched from several starting structures in PBEsol, corrected for its size, and set against HSE06's band edges, with the energies of the states that are stable or nearly so from a larger supercell of 304 atoms", "program": "VASP 6.6.1, with our DFT code for the band edges and the permittivity, and pydefect 0.10.1 for the correction", "known_error": "Hydrogen's levels were 0.07 eV from measured ones on average in eight semiconductors, though in wide gaps it came out deep where a shallow state is also seen; formation energies were 0.5 eV off for Schottky and Frenkel pairs, nearly all in halides, and a like calculation of neutral oxygen vacancies was 0.8 eV off; those tests had no larger supercell."}, "notes": ["Charges from +1 to −1 were calculated, in a supercell of 152 atoms whose images lie 9.7 Å apart. There, at one mean-value k-point, away from Γ, VASP relaxed 28 defect structures with PBEsol, and then, with r²SCAN, the best at each charge that the defect held. A relaxation stops, often at its first step in the second functional, once it is predicted to gain under 4 meV more in the first or 8 meV in the second, and that gain is counted. One that runs out of steps may have up to 50 meV left. The size correction (after Kumagai and Oba) uses a static permittivity of 9.9 to 11.2 by axis.", "Only its likeliest places were calculated, so a lower one may have been missed. Only the nearest neighbours are listed, so longer bonds may be left out. HSE06 often makes so wide a gap too narrow, by a few tenths of an eV or, in the widest, by over 2 eV, so levels may lie further from one edge or both than is given, and one just inside the true gap may be missed. The edges' error also passes into the formation energies of charged states, and of those with a shallow or localised carrier.", "The remaining notes are on the crystal's structure and ground state.", "The gap in r²SCAN is typically 20 to 30% too narrow, by our tests."], "structure": {"cell": {"a": 4.883, "b": 21.936, "c": 8.404}, "sites": [["Sr", "4g", 0.0392, 0.1545, 0], ["Sr", "4g", 0.3818, 0.6386, 0], ["Al", "2a", 0, 0, 0], ["Al", "2c", 0, 0.5, 0], ["Al", "4e", 0, 0, 0.3331], ["Al", "8h", 0.0085, 0.4256, 0.321], ["Al", "8h", 0.1191, 0.286, 0.2054], ["O", "4g", 0.062, 0.2966, 0], ["O", "4g", 0.3294, 0.4551, 0], ["O", "4g", 0.3267, 0.0558, 0], ["O", "8h", 0.0033, 0.6537, 0.3187], ["O", "8h", 0.0246, 0.7843, 0.2629], ["O", "8h", 0.1504, 0.9513, 0.163], ["O", "8h", 0.1773, 0.5482, 0.1583]], "relaxed_in": "r²SCAN", "starting_structure": "a measured one from the Crystallography Open Database"}, "values": {"host_band_gap_eV": 5.93, "stable_charges": [1, -1], "transition_levels": [{"charges": "+1/-1", "above_valence_band_eV": 3.77, "below_conduction_band_eV": 2.17}], "formation_energy_with_fermi_level_at_valence_band_top_eV": {"+1": -1.44, "0": 3.17, "-1": 6.09}, "formation_energy_with_fermi_level_in_mid_gap_eV": 1.53, "growth_for_these_energies": {"favours_the_defect": "most", "chemical_potentials_from_elements_at_0_K_eV": {"H": -0.71}, "in_equilibrium_with": ["H₂ gas at 1000 K and 1 bar"]}}, "ground_state": {"method": "r²SCAN", "program": "our DFT code", "energy_above_hull_meV_per_atom": 0, "magnetic_order": "none"}, "notes_on_the_results": {"notes": ["Aligned by the mean electrostatic potential, HSE06's valence-band top lies 0.83 eV below r²SCAN's, and its conduction-band bottom 0.16 eV above r²SCAN's, whose gap is 4.95 eV with the supercell's settings. Unless it is said below, a deep level stays put while those edges move, so its depth changes by that edge's shift.", "With r²SCAN, VASP also relaxed the states that are stable or nearly so in a larger supercell, of 304 atoms whose images lie 12.9 Å apart, and corrected them likewise. That changed their energies by −0.05 eV at +1, 0.00 eV at 0 and +0.03 eV at −1. The results include those changes, while the structures and any other state's energy are the first cell's. Counting from the valence-band top, the first cell alone gave (+1/−1) at 3.73 eV.", "The level (+1/−1) takes more than one electron at once (negative U), and there the charge 0 lies 0.84 eV higher.", "At a charge of +1, it has 1 O at 1.03 Å. At a charge of −1, it has 2 Al at 1.79 to 2.05 Å and 1 Sr at 2.46 Å.", "H₂ is taken as no richer than at 1000 K and 1 bar, and all else is at 0 K. Steam and hydrogen's other gaseous compounds are counted only as solids at 0 K, so in a crystal that hydrogen reduces easily the true formation energy is higher. With the Fermi level less than 1.44 eV above the valence-band top its energy is below zero, so it would form until it had pushed the Fermi level back."]}, "run_times": {"this_property": ["Our DFT code, r²SCAN single point (76 atoms, 12 k-points): 35 s on 4 vCPUs (Intel Xeon 6975P-C).", "Our DFT code, HSE06 single point with band energies (76 atoms, 8 k-points, bands at 4 k-points): 5.3 min on 32 vCPUs (AMD EPYC).", "Our DFT code, r²SCAN single point with band energies (76 atoms, 24 k-points, bands at 4 k-points): 20 s on 16 vCPUs (AMD EPYC).", "Our DFT code, r²SCAN DFPT Γ-point phonons, permittivity and Born charges with their ground state (76 atoms, 12 k-points, further k-points of its own for the field's response): 8.7 min on 16 vCPUs (AMD EPYC).", "pydefect, finite-size charge corrections, 30 runs: 2 to 5 s each on 4 vCPUs (Intel Xeon), summing to 68 s.", "Its runs, timed or not, include those on the perfect crystal, and any on an element, but not those behind its hull of competing phases."]}}